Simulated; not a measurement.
{"formula": "Ca4MgSe5", "space_group": "R-3m", "property": "effective masses", "method": {"name": "r²SCAN+rVV10 without spin–orbit coupling or phonons, as the bare bands' conductivity masses, averaged over each edge's carriers at 300 K", "program": "The DFT code and BoltzTraP2 26.3.1", "known_error": "In our tests against HSE06 with spin–orbit coupling, r²SCAN's mean masses were 8% off for the electrons of 12 semiconductors and 13% off for the holes of nine, which were mostly too light."}, "notes": ["A carrier's mass is the harmonic mean over directions.", "The distance to the next band is the least at one k-point, among the states within 0.1 eV of the edge.", "Coordinates of k are in the reciprocal axes of the conventional cell.", "The remaining notes are on the crystal's structure and ground state.", "The gap in r²SCAN+rVV10 is typically 20 to 30% too narrow, by our tests."], "structure": {"cell": {"a": 4.114, "c": 50.422}, "sites": [["Ca", "6c", 0, 0, 0.2009], ["Ca", "6c", 0, 0, 0.3974], ["Mg", "3a", 0, 0, 0], ["Se", "3b", 0, 0, 0.5], ["Se", "6c", 0, 0, 0.0983], ["Se", "6c", 0, 0, 0.3038]], "relaxed_in": "r²SCAN+rVV10", "starting_structure": "a calculated one from the Alexandria database"}, "values": {"electron_mass_mₑ": 0.45, "electron_masses_by_direction_mₑ": {"in the ab plane": 0.42, "along c": 0.54}, "electron_density_of_states_mass_mₑ": 1.1, "effective_density_of_conduction_states_at_300_K_per_cm3": 2.9e+19, "conduction_bottom_at": "zone-boundary point k = (0, 0.5, 1)", "distance_to_the_next_conduction_band_eV": 0.55, "hole_mass_mₑ": 0.79, "hole_masses_by_direction_mₑ": {"in the ab plane": 0.97, "along c": 0.57}, "hole_density_of_states_mass_mₑ": 0.8, "effective_density_of_valence_states_at_300_K_per_cm3": 1.8e+19, "valence_top_at": "Γ", "distance_to_the_next_valence_band_eV": 0.0}, "ground_state": {"method": "r²SCAN+rVV10", "program": "dft", "energy_above_hull_meV_per_atom": 14, "magnetic_order": "none"}, "run_times": {"this_property": ["r²SCAN+rVV10 single point with band energies (10 atoms, 49 k-points, bands at 28 k-points): 11 s on 4 vCPUs (AMD EPYC).", "r²SCAN+rVV10 single point with band energies, 5 runs (10 atoms, 49 k-points): from 12 s (bands at 133 k-points) to 20 s (bands at 219 k-points) on 16 vCPUs (AMD EPYC), summing to 84 s.", "BoltzTraP2, band interpolation and Boltzmann transport (10 atoms, 6 bands, 593 irreducible k-points): 19 s on 4 vCPUs (AMD EPYC).", "Together these used 24 vCPU-minutes."]}}